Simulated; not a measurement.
{"formula": "Pt2Zn", "space_group": "I4/mmm", "property": "optical response and colour of a metal", "method": {"name": "r²SCAN", "program": "dft", "known_error": "In our tests on 21 metals, its reflectance near 633 nm missed the measured one by 4 percentage points in the median, but by 19 to 28 in copper, TiN and AuAl₂, and in an earlier test by 38 in VN."}, "notes": ["The spectrum is that of independent particles, without local fields or spin–orbit coupling. The free electrons' damping isn't calculated, but taken as 0.1 eV. The transitions between bands are smeared by 0.1 eV, and their lifetimes, which would smooth peaks and dips, are left out.", "A reflectance is a flat surface's at normal incidence, and the colour is that of its mirror reflection in daylight. They and ε are means over polarisations. The film is free-standing and has that mean ε, and the sunlight is AM1.5G. The sphere is far smaller than the wavelength, and a value for a range is a mean over photon energy.", "The lowest plasmon is taken as the first energy at which ε₁ rises through zero with an ε₂ under 2, or under 5 if that zero is sharp. The strongest peak of energy loss can lie far higher. Over 8 eV ε₁ often grazes zero, so the plasmon can be many eV wide, and another zero could have counted. Its energy hasn't been tested against measurement."], "caution": "The crystal's structure or ground state is in some doubt; see the notes after the results.", "values": {"unscreened_plasma_energy_of_free_electrons_eV": 7.62, "least_unscreened_plasma_energy_over_polarisations_eV": 6.36, "polarisation_of_plasmon_and_onset": "across c", "lowest_plasmon_eV": 21.81, "interband_onset_eV": null, "reflectance_percent": {"450 nm": 54, "550 nm": 61, "633 nm": 64, "650 nm": 64}, "permittivity_at_633_nm": {"ε1": -8.4, "ε2": 17}, "interband_ε2": {"0.5 eV": 19, "0.75 eV": 29, "1 eV": 23, "1.25 eV": 21, "1.5 eV": 18, "2 eV": 16, "3 eV": 11, "5 eV": 6.1}, "plasmonic_quality_−ε1/ε2_at_633_nm": 0.5, "colour_CIELAB": {"L*": 82, "a*": 1, "b*": 6, "C*": 6}, "sunlight_absorbed_by_an_opaque_piece_percent": 31, "daylight_through_a_10_nm_film_percent": 27, "width_of_hyperbolic_range_eV": 0.0, "absorption_of_a_small_sphere_in_water_um2_per_um3": {"400 to 700 nm": 19, "700 to 1350 nm": 4.2}, "mean_interband_ε2_from_800_to_2500_nm": 23}, "structure": {"cell": {"a": 2.791, "c": 11.187}, "sites": [["Pt", "4e", 0, 0, 0.3417], ["Zn", "2a", 0, 0, 0]], "relaxed_in": "r²SCAN", "starting_structure": "a calculated one, made by putting other elements into a structure from the Materials Project or the Crystallography Open Database and relaxing it with the learned potential PET-OMat"}, "ground_state": {"method": "r²SCAN", "program": "dft", "energy_above_hull_meV_per_atom": 17, "magnetic_order": "none"}, "notes_on_the_results": {"notes": ["The free electrons' plasma energy is 7.62 eV (8.2 across c and 6.4 along c). The plasmon is given for light polarised across c, where the crystal conducts best. That polarisation's ε₁ first rises through zero at 4.93 eV, but with an ε₂ of 6.1 that is too damped to count as a plasmon. The lowest zero that is sharp, or has little loss, is the plasmon at 21.81 eV.", "Up to 8 eV, the mean ε₂ of the transitions between bands has local peaks of 29 at 0.8 eV and 6.9 at 6.6 eV. For light polarised across c, the ε₂ of the transitions between bands is already over 1 at 0.3 eV, the lowest energy that is looked at, so no onset is given. A clear window, in which it stays under 1 just above the plasmon, is looked for only where the plasmon lies under 5 eV.", "At 633 nm, depending on the polarisation, it reflects 67% across c and 57% along c, a contrast of 10 points.", "The absorption of a small sphere of it in water has no strong, clear peak between 0.5 and 5 eV, but rises to 67 μm² per μm³ by 5 eV. The sphere's plasmon needs ε₁ near −3.5 and a small ε₂.", "From 4.93 eV to 5.41 eV, ε₁ is negative for one polarisation and positive for another, and that is the widest of several such stretches. But to count as hyperbolic it has to be larger in size than ε₂ in both, and no such range is 0.05 eV wide. Within that stretch it comes nearest at 5.28 eV, where ε is 0.37 + 5.6i across c and −0.39 + 5.7i along c.", "The remaining notes are on the crystal's structure and ground state.", "Another structure of this formula, one built by analogy with a form of Pd₂Zn, in space group Pnma, lies 12 meV per atom below the crystal."]}, "run_times": {"this_property": ["r²SCAN single point with independent-particle optics (3 atoms, 1,600 k-points, 51 bands, k·p interpolation between the k-points): 60 s on 4 vCPUs (Intel Xeon)."]}}